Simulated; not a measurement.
{"formula": "Mg2(BO3)F", "space_group": "Pnma", "property": "band gap", "method": {"name": "HSE06, without phonons or spin–orbit coupling, but for the values that name the coupling", "program": "dft"}, "notes": ["HSE06's band edges were sought on its k-mesh, at points where the ground state's bands lie at or near their edges, and where its own levels pointed to a narrower gap. So a place that symmetry doesn't fix is usually taken from those bands, and is only rough.", "Coordinates of k are in the reciprocal axes of the conventional cell."], "values": {"band_gap_eV": 6.54, "gap_type": "indirect", "valence_top_at": "near k = (0, 0.37, 0)", "conduction_bottom_at": "Γ", "least_direct_gap_eV": 6.57, "least_direct_gap_at": "Γ", "band_gap_with_spin_orbit_eV": 6.54}, "structure": {"cell": {"a": 9.328, "b": 3.092, "c": 9.41}, "sites": [["Mg", "4c", 0.1017, 0.25, 0.1813], ["Mg", "4c", 0.1345, 0.25, 0.57], ["B", "4c", 0.173, 0.25, 0.87], ["O", "4c", 0.0285, 0.25, 0.857], ["O", "4c", 0.2387, 0.25, 0.0025], ["O", "4c", 0.2569, 0.25, 0.7483], ["F", "4c", 0.0081, 0.25, 0.39]], "relaxed_in": "r²SCAN", "starting_structure": "a measured one from the Crystallography Open Database"}, "ground_state": {"method": "r²SCAN", "program": "dft", "energy_above_hull_meV_per_atom": 4, "band_gap_eV": 5.41, "magnetic_order": "none"}, "notes_on_the_results": {"notes": ["Spin–orbit coupling doesn't change the gap in r²SCAN on this structure, and so is taken not to change HSE06's."], "on_the_method": {"known_error": "In our tests on 19 crystals other than halides to which it gave over 6 eV, HSE06 missed the measured gap, mostly an edge of absorption, by 0.65 eV on average, and was usually too narrow."}}, "run_times": {"this_property": ["HSE06 single point with band energies (28 atoms, 24 k-points, bands at 2 k-points): 84 s on 16 vCPUs (AMD EPYC).", "r²SCAN+SOC single point with band energies (28 atoms, 32 k-points, with a search for the band edges): 5.8 min on 16 vCPUs (AMD EPYC).", "Together these used 1.9 vCPU-hours.", "Of these, the runs added for a study of the band edges with spin–orbit coupling used 92 vCPU-minutes."]}}